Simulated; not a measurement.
{"formula": "BaO2", "space_group": "C2/c", "property": "doping limits", "method": {"name": "r²SCAN supercells of the charged native defects, at one k-point, corrected for their size, and set against HSE06's band edges", "program": "VASP 6.6.1, with our DFT code for the band edges and the permittivity, and pydefect 0.10.1 for the correction", "known_error": "Where two crystals' limits differed by 0.75 eV or more, the one with the lower value had reached the higher measured carrier density in 26 of 26 p-type pairs, mostly against three oxides, and 36 of 47 n-type ones, and in wide gaps the limits can be too hopeful by 0.7 eV or more."}, "notes": ["The limits are from vacancies of Ba and O; the vacancy of a whole O₂ group; interstitial Ba and O; the antisites Ba on O and O on Ba. Net charges are in brackets, with any spin. The elements' usual charges are no guide here, so each is taken with its electrons paired at growing charges of both signs, up to one that is too great for it, and beyond 4 only as far as its ions' full charges lead. One that involves only Ba keeps its usual charge, though. Unpaired electrons are tried where one of those states has a level for them. A listed state needn't be the defect's stable one anywhere in the gap, and at a high charge may include carriers that the host traps beside it. A defect that rebuilds its bonds in a way that wasn't calculated may cost less, which would make a limit too hopeful. No group was calculated as an interstitial. The supercell has 54 atoms, and its images lie 9.5 Å apart. There, at one mean-value k-point, away from Γ, VASP relaxed 52 defect structures with PBEsol, and then, with r²SCAN, each defect's best at each charge that it held. A relaxation stops, often at its first step in the second functional, once it is predicted to gain under 4 meV more in the first or 8 meV in the second, and that gain is counted. One that runs out of steps may have up to 50 meV left. The size correction (after Kumagai and Oba) uses a static permittivity of 13.2 to 19.2 by axis.", "A limit is the Fermi level at which the first of these native defects costs nothing, and says nothing of whether a dopant dissolves or is shallow.", "The remaining notes are on the crystal's structure and ground state.", "The gap in r²SCAN is typically 20 to 30% too narrow, by our tests."], "caution": "Some of these results are doubtful; see the notes after them.", "values": {"host_band_gap_eV": 4.99, "p_type_limit_above_valence_band_eV": 0.1, "n_type_limit_below_conduction_band_eV": null, "growth_for_these_limits": "the one that needs the least gas", "are_only_lower_bounds": true}, "structure": {"cell": {"a": 6.978, "b": 4.308, "c": 6.764, "beta": 101.95}, "sites": [["Ba", "4e", 0, 0.1712, 0.25], ["O", "8f", 0.1882, 0.371, 0.9433]], "relaxed_in": "r²SCAN", "starting_structure": "a calculated one from the Alexandria database"}, "ground_state": {"method": "r²SCAN", "program": "our DFT code", "energy_above_hull_meV_per_atom": 32, "magnetic_order": "none"}, "notes_on_the_results": {"notes": ["Aligned by the mean electrostatic potential, HSE06's valence-band top lies 0.82 eV below r²SCAN's, and its conduction-band bottom 0.34 eV above r²SCAN's, whose gap is 3.83 eV with the supercell's settings. The chemical potentials are bounded by the crystal's competing phases, calculated in our DFT code with r²SCAN at 0 K, and by O₂ at 1000 K and 1 bar, with free energies from CODATA and the NIST-JANAF tables. Any lower form of its own formula is ignored.", "p-type limit: 0.10 eV, counted from the valence-band top into the gap. With the Fermi level there, the O₂ vacancy (2+) costs nothing. This is with chemical potentials, counted from the elements at 0 K, of −4.87 eV for Ba and −0.65 eV for O, in equilibrium with solid BaO from the Materials Project. By these energies the crystal can't form from O₂ at 1000 K and 1 bar (−1.10 eV for O), so the growth that needs the least of that gas is taken, whether or not it is the best. For p-type doping it is usually the worst.", "In that growth, with the Fermi level at the valence-band top, the formation energies, in the order in which the donors would pin it, are −0.20 eV for the O₂ vacancy (2+), 2.69 eV for Ba on O (2+), 3.61 eV for interstitial Ba (2+), 1.83 eV for the O₂ vacancy (+, spin 1/2) and 4.42 eV for Ba on O (+, spin 1/2). For a lower form of interstitial Ba (2+) and interstitial Ba (+) there is only a rough estimate from PBEsol, by which each would pin the Fermi level later. Around the O₂ vacancy (2+), its 4 nearest Ba (at first 2.69 to 2.83 Å away) move about 0.2 Å outwards, counted from where the group's middle was.", "n-type limit: not settled, since the whole cell rearranged around one form of interstitial O (4−) and O on Ba (4−), which might pin first. The structures that did settle put it at 2.79 eV or more, counted from the conduction-band bottom into the gap. With the Fermi level at that value, the Ba vacancy (2−) costs nothing. This is in the same growth.", "In that growth, with the Fermi level at the conduction-band bottom, the formation energies, in the order in which the acceptors would pin it, are −5.58 eV for the Ba vacancy (2−), −7.12 eV for O on Ba (3−, spin 1/2), −4.57 eV for the O vacancy (2−), −8.62 eV for interstitial O (4−), −4.24 eV for interstitial O (2−), −4.16 eV for O on Ba (2−), −6.05 eV for interstitial O (3−, spin 1/2), −1.80 eV for the Ba vacancy (−, spin 1/2), −1.29 eV for interstitial O (−, spin 1/2) and −0.39 eV for O on Ba (−, spin 1/2). For the O vacancy (4−), the O₂ vacancy (2−), the O₂ vacancy (4−), interstitial O (5−), Ba on O (2−) and Ba on O (4−) there is only a rough estimate from PBEsol, by which each would pin the Fermi level later. Around the Ba vacancy (2−), its 10 nearest O (at first 2.57 to 2.97 Å away) move about 0.15 Å outwards.", "HSE06 often falls short in a gap this wide. DD-RSH-CAM, a hybrid whose exact exchange follows the crystal's screening in r²SCAN, puts the band edges 6.7 eV apart, by our DFT code and without spin–orbit coupling. In oxides that is often 0.5 eV or more too wide. With its edges in place of HSE06's, the same defects would give a p-type limit of 1.29 eV. In our tests on four oxides and nitrides, published n-type limits lay within about 0.2 eV of DD-RSH-CAM's, and three p-type ones between the two hybrids'.", "The O vacancy (2+), the O vacancy (+), the O₂ vacancy (4+), the O₂ vacancy (3+), interstitial O (2+), interstitial O (+), Ba on O (4+), Ba on O (3+), O on Ba (2+), O on Ba (4+), O on Ba (+) and O on Ba (3+) are left out, since each doesn't hold that charge here, and takes electrons from the valence band or from distant atoms. Whether a defect holds a charge was tested only in PBEsol or r²SCAN, so a state that is left out might be held with the Fermi level between r²SCAN's band edge and HSE06's. The p-type limit lies beyond r²SCAN's own band edge, so such a state could pin the Fermi level sooner. One of the runs for O on Ba (4−) gave no usable energy, so a cheaper form may have been missed.", "A self-trapped hole in the perfect crystal, which isn't counted here, costs nothing with the Fermi level 0.92 eV above the valence-band top, so by this method it pins the Fermi level there first.", "The remaining notes are on the crystal's structure and ground state.", "The crystal lies 32 meV per atom above another structure of this formula, a measured one (COD 9013413) in space group I4/mmm."]}, "run_times": {"this_property": ["Our DFT code, r²SCAN single point (6 atoms, 96 k-points): 5 s on 4 vCPUs (AMD EPYC).", "Our DFT code, HSE06 single point with band energies (6 atoms, 63 k-points, bands at 3 k-points): 26 s on 16 vCPUs (AMD EPYC).", "Our DFT code, r²SCAN single point with band energies (6 atoms, 196 k-points, bands at 4 k-points): 9 s on 4 vCPUs (AMD EPYC).", "Our DFT code, r²SCAN DFPT Γ-point phonons, permittivity and Born charges with their ground state (6 atoms, 96 k-points, further k-points of its own for the field's response): 13 s on 16 vCPUs (AMD EPYC).", "pydefect, finite-size charge corrections, 68 runs: 2 to 4 s each on 4 vCPUs, summing to 2.5 min.", "Our DFT code, r²SCAN DFPT permittivity and Born charges with their ground state (6 atoms, 96 k-points, further k-points of its own for the field's response): 8 s on 16 vCPUs (AMD EPYC).", "Our DFT code, RPA@r²SCAN dielectric matrix at one q-point with its ground state (6 atoms, 4 k-points, 893 empty bands, 150 eV screening cutoff): 10 s on 4 vCPUs (AMD EPYC).", "Our DFT code, DD-RSH-CAM single point (6 atoms, 63 k-points): 19 s on 16 vCPUs (AMD EPYC).", "Our DFT code, DD-RSH-CAM's screened stand-in single point with band energies (6 atoms, 63 k-points, bands at 3 k-points): 29 s on 16 vCPUs (AMD EPYC).", "Its runs, timed or not, include those on the perfect crystal, and any on an element, but not those behind its hull of competing phases."]}}